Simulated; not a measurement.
{"formula": "KGe2Cl6", "space_group": "C2/m", "property": "orbital make-up of the electronic states", "method": {"name": "r²SCAN+rVV10, with Löwdin's projections of the states", "program": "our DFT code", "known_error": "In our tests on 61 crystals, our DFT code and VASP agreed within 0.05 eV on a centre and 1 point on a share nine times in ten, but another choice of orbitals often changes a share by 10 to 60% of itself, and typically moves a centre by 0.1 eV, or by 0.3 for an early metal's d and 0.7 for a metal's p."}, "notes": ["Our DFT code projects the states on free atoms' orbitals, made orthogonal by Löwdin's method, and our own script averages over energy, so counts and shares are approximate.", "A shell's centre is the mean energy of the middle 80% of its filled states, over all its element's atoms, and its marks are the means around their 10% and 90% points. Its count includes its share of the bonds, so a formally empty shell has one too.", "Energies are from the Fermi level, and states are counted down to −17 eV. A shell may have gaps between its marks, so its centre is a mean and needn't be a level. Weight in a distant band can pull a mark far out, and the centre too.", "Densities of states are of both spins, and are converged to about 5%, except beside narrow peaks and in dips. Those at the Fermi level are averaged over about 0.1 eV, so beside a steep edge they take in its tail.", "The empty d shell of K isn't projected on, though those of Ca, Sr and Ba are. So the other atoms' figures take in part of that weight, and can read up to about a fifth higher than they would beside one of those three.", "The rest of the states lies in shells that aren't named, such as most elements' outer s, or in no orbital, as between the atoms. Most metals' empty p shells aren't projected on, so their neighbours' counts and shares take in part of that weight."], "caution": "The crystal's structure or ground state is in some doubt; see the notes after the results.", "values": {"filled_shells": {"K 3p": {"electrons_per_atom": 6.0, "centre_eV": -13.09, "lower_mark_eV": -13.1, "upper_mark_eV": -13.0}, "Ge 4s": {"electrons_per_atom": 1.7, "centre_eV": -7.1, "lower_mark_eV": -13.9, "upper_mark_eV": -1.0}, "Ge 4p": {"electrons_per_atom": 1.7, "centre_eV": null, "lower_mark_eV": null, "upper_mark_eV": -1.7}, "Cl 3p": {"electrons_per_atom": 5.4, "centre_eV": -3.36, "lower_mark_eV": -5.7, "upper_mark_eV": -2.3}}, "states_at_the_fermi_level_per_eV_per_atom": 0.11, "mean_states_per_eV_per_atom_in_ranges_from_the_fermi_level": {"−1.5 to 0 eV": 0.14, "−0.3 to 0 eV": 0.11, "0 to 0.3 eV": 0.12, "0 to 1.5 eV": 0.074}, "shares_at_the_fermi_level_percent": {"Cl 3p": 47, "Ge 4s": 33, "Ge 4p": 16, "the rest": 4}, "states_at_the_fermi_level_per_eV_per_atom_of_its_element": {"Ge 4s": 0.16, "Ge 4p": 0.076, "Cl 3p": 0.077}}, "structure": {"cell": {"a": 12.273, "b": 4.841, "c": 9.749, "beta": 117.99}, "sites": [["K", "2a", 0, 0, 0], ["Ge", "4i", 0.1888, 0, 0.6707], ["Cl", "4i", 0.0128, 0, 0.6898], ["Cl", "4i", 0.2976, 0, 0.3739], ["Cl", "4i", 0.324, 0, 0.9302]], "relaxed_in": "r²SCAN+rVV10", "starting_structure": "a calculated one from the Alexandria database"}, "ground_state": {"method": "r²SCAN+rVV10", "program": "our DFT code", "energy_above_hull_meV_per_atom": 98, "magnetic_order": "none"}, "notes_on_the_results": {"notes": ["Part of Ge 4p lies far down, among the s bands, which pull its lower mark down to −15.9 eV, and can pull its centre too, which comes out at −6.42 eV, so neither is given as a value.", "Within 1.5 eV of the Fermi level the density of states, per eV and atom and averaged over about 0.1 eV, is highest (0.30) at the lower end of that range. Within 1.5 eV of the Fermi level it is lowest (0.000) at the upper end of that range.", "The remaining notes are on the crystal's structure and ground state.", "In our runs, under 1% of the halogen-rich crystals that began from a measured structure were metals without moments. So the real crystal may distort, split its valences or take moments, and have a gap, though HSE06 seldom opened one in such a metal's own structure."]}, "run_times": {"this_property": ["Our DFT code, r²SCAN+rVV10 single point with density of states (9 atoms, 8×8×8 k-mesh, 15×15×15 k-mesh for the density of states): 88 s on 16 vCPUs (Intel Xeon)."]}}